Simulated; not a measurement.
{"material": "amorphous SiO₂/largely crystalline HfO₂ with an oxide layer of 50% Tc and 50% Y, at 3.6×10¹⁴ cations/cm²", "family": "thinner and thicker dipole layers between amorphous silica and largely crystalline hafnia", "design": {"dopant": "Tc", "codopant": "Y", "share": 50, "cations": 4}, "added_cations_1e14_per_cm2": {"Tc": 1.81, "Y": 1.81}, "method": "Learned potentials made this structure. NEP89 quenched the two films, and PET-MAD relaxed them, and then, with every mass set to 25 u, melted the middle of the stack at 5000 K, held it at 3200 K for 4.5 ps, cooled it to 1400 K in 9 ps and then to 100 K, and relaxed it. r²SCAN at 500 eV (PAW, Γ point, dipole correction) then relaxed it for up to 12 steps, towards 0.12 eV/Å. Atoms tagged 0 stayed where the potentials put them, and those tagged 2 moved as one body. The undoped stacks' and crystalline oxides' values were calculated beforehand in the DFT code, with the same PAW files. A threshold shift is the vacuum step of a blank, which is the same stack with a layer of HfO₂, less this stack's. In trials with Tc alone, at eight cations a cell, no chain of bonds joined the silica to the hafnia in 8 of 11 cells. The shift of such a cell is that of two separate faces with the oxide between them, and not of a bonded gate stack. The blank's layer has as many cations as this one. What HSE06 adds to the blank is taken from a blank with eight. No cell was tested for whether bonds still join the silica to the hafnia.", "check_against_measurements": "At this dose the method failed its check. With La, Al and Y, mean shifts from the blank were 0.165 V off, where predicting no shift gives 0.166, though the three came out in the measured order. From the stack with no layer, which wasn't the check's zero, they were 0.05 V off. The measured values were interpolated or scaled from other doses, and the other elements and quantities are unchecked at this one. No measured shift was compared for Tc. Measured with Y alone, in other stacks: −0.14 V for 0.1 nm of its oxide, and −0.22 V for 0.7 nm (Zheng et al., IEEE Transactions on Electron Devices, 2022).", "limits": "There is no silicon channel, gate metal or fixed charge, and the layer was put at the interface by hand. The potentials have no explicit long-range electrostatics. PET-MAD's energies favour large dipoles more than r²SCAN's do, so it probably exaggerates differences between layers. The slab's free faces can set its gap. The melt's height is fixed by an assumed volume for each oxide, which the added thickness mostly repeats.", "note": "This is one small glass. Its step scatters from glass to glass by 0.6 to 1.2 V, depending on the layer, so only the mean of many is a prediction. A state's shares are as the DFT code divides it among the atoms, and another division would give other shares.", "zero_of_the_shifts": "The blank only adds HfO₂ to HfO₂, which should shift nothing, yet its vacuum step lies 0.21 ± 0.05 V from that of the stack with no layer, for an unknown cause. So the zero of these shifts is unsure by about that much, and those from the blank were mostly more negative than the measured ones.", "threshold_shift_of_all_cells_V": {"mean": -0.266, "standard_error": 0.083, "cells": 114, "mean_from_the_stack_with_no_layer": -0.044}, "r2SCAN": {"vacuum_step_hafnia_less_silica_eV": -1.175, "slab_gap_eV": 1.551, "highest_filled_state_shares": {"O": 0.95, "Si": 0.0, "Hf": 0.04, "Y": 0.0, "Tc": 0.0}, "lowest_empty_state_shares": {"O": 0.47, "Si": 0.0, "Hf": 0.02, "Y": 0.01, "Tc": 0.5}, "threshold_shift_V": -0.905, "largest_force_left_eV_per_angstrom": 0.116, "dopants": {"Tc": {"effective_coordination_number": 4.04, "oxygen_bond_angstrom": 1.762, "share_of_its_oxygens_on_Si": 0.0, "share_of_its_oxygens_on_Hf": 0.6}, "Y": {"effective_coordination_number": 5.27, "oxygen_bond_angstrom": 2.263, "share_of_its_oxygens_on_Si": 0.1, "share_of_its_oxygens_on_Hf": 0.7}}, "Si_O_Si_bridges": 46, "oxygens_on_one_Si": 4, "O_O_bonds": 0}, "structure_from_the_learned_potentials": {"cell_angstrom": [10.5, 10.5, 29.0], "elements": "O O O O O Si O Si O O O O Si O Si O Si O Si O O O O Si O Si Si Si O Si O O O Si O Si Si O Si Si O O Si O O Si O Si O O O O O O O Si Si O O O O Si O O O O O O Si O O Si O Hf O O O O Hf Hf O O Hf O O Hf O O Hf O Hf O O O O O Hf O Hf O O O O O O O Hf O O O Hf Hf Hf O O Hf O Hf Hf O O O Hf Hf Hf O O O O O O Hf Hf Hf O O Hf O O O O O O Hf Y O O O O O O O Tc O O O Tc Y", "tags": "00010111010101100110000000010110111000000010110111001100010111111011110112222121121122112121222212112222122121122112121222111122211211121111121211111111111111", "positions_angstrom": [[1.98, 3.914, 8.068], [7.871, 2.614, 8.185], [5.545, 5.747, 6.69], [3.487, 7.372, 12.503], [4.013, 0.08, 6.109], [2.181, 0.044, 12.431], [3.715, 5.464, 10.499], [9.894, 4.422, 11.356], [9.98, 6.447, 5.308], [9.414, 4.25, 14.781], [4.756, 4.007, 8.457], [5.193, 1.085, 11.27], [0.583, 4.335, 8.797], [6.645, 9.565, 10.398], [4.099, 8.536, 13.47], [0.914, 9.46, 9.047], [7.845, 2.907, 6.57], [10.487, 3.016, 12.0], [1.929, 0.113, 9.616], [8.814, 4.104, 6.049], [8.344, 1.584, 5.735], [6.611, 7.559, 8.367], [1.002, 4.284, 5.654], [5.262, 9.753, 6.726], [1.362, 9.98, 6.533], [8.335, 0.04, 6.257], [10.143, 5.045, 6.148], [10.498, 1.525, 11.345], [5.351, 8.254, 6.102], [5.984, 4.317, 12.298], [0.571, 0.398, 12.433], [2.798, 0.661, 8.361], [7.68, 6.186, 14.629], [6.144, 10.356, 11.753], [3.012, 1.438, 12.804], [9.176, 7.733, 5.946], [5.084, 4.227, 6.888], [10.095, 8.07, 7.243], [2.203, 3.553, 6.48], [0.196, 9.522, 7.598], [6.27, 3.27, 6.32], [4.989, 9.603, 8.313], [4.18, 2.161, 11.898], [9.394, 0.018, 7.512], [9.052, 1.387, 10.535], [4.439, 4.096, 10.001], [2.123, 1.965, 6.175], [4.408, 6.626, 11.398], [7.204, 0.465, 12.785], [5.911, 3.959, 10.706], [6.756, 10.362, 6.597], [8.835, 9.25, 5.328], [2.768, 9.593, 13.647], [4.88, 7.707, 10.297], [10.26, 2.956, 8.97], [2.582, 0.539, 6.762], [6.294, 7.138, 6.819], [2.652, 9.998, 10.958], [7.734, 7.048, 6.138], [5.554, 5.892, 12.321], [8.564, 3.987, 10.478], [8.465, 5.077, 13.791], [7.347, 4.09, 13.088], [9.446, 5.466, 12.503], [1.158, 1.381, 10.221], [10.331, 5.324, 7.75], [3.525, 2.895, 10.607], [0.527, 4.993, 10.297], [8.784, 2.676, 9.525], [4.867, 3.255, 12.899], [3.7, 4.014, 6.071], [5.809, 8.62, 9.356], [2.284, 7.515, 15.431], [1.786, 7.302, 22.164], [5.283, 0.619, 23.692], [0.035, 0.932, 21.866], [5.282, 3.426, 23.63], [4.085, 4.46, 18.28], [8.786, 2.052, 22.16], [6.659, 7.556, 15.645], [8.572, 1.211, 15.531], [1.783, 0.619, 23.687], [3.386, 2.63, 19.1], [0.994, 1.946, 15.068], [5.287, 8.679, 23.638], [5.287, 7.303, 22.169], [1.613, 9.691, 19.354], [1.568, 2.067, 19.972], [3.536, 9.967, 23.264], [1.882, 7.279, 20.144], [0.037, 9.969, 23.262], [5.547, 9.156, 19.084], [3.535, 0.933, 21.872], [8.786, 5.866, 23.69], [5.281, 5.865, 23.692], [7.04, 8.711, 21.687], [9.869, 2.642, 15.743], [0.035, 6.185, 21.87], [7.279, 6.038, 19.337], [5.27, 0.728, 15.485], [1.784, 5.865, 23.685], [3.535, 6.186, 21.87], [1.782, 3.426, 23.625], [7.035, 6.187, 21.877], [6.811, 4.33, 18.408], [3.529, 3.455, 21.675], [0.033, 4.715, 23.254], [5.215, 2.419, 20.177], [0.035, 8.706, 21.684], [5.281, 6.551, 20.036], [10.463, 3.775, 19.587], [3.531, 4.716, 23.256], [5.284, 2.051, 22.163], [7.077, 0.713, 18.592], [0.782, 7.606, 17.709], [7.037, 9.969, 23.268], [3.91, 0.554, 19.134], [1.784, 2.051, 22.156], [7.552, 9.172, 18.663], [1.789, 8.677, 23.633], [8.784, 3.427, 23.628], [0.03, 3.457, 21.671], [3.369, 5.948, 19.446], [3.584, 9.188, 19.603], [0.115, 8.301, 19.534], [9.54, 9.759, 18.632], [7.033, 3.46, 21.677], [7.036, 0.936, 21.878], [8.787, 8.678, 23.642], [6.768, 9.482, 16.766], [3.568, 9.657, 16.903], [7.034, 4.716, 23.261], [6.989, 2.563, 19.363], [7.131, 0.154, 14.764], [7.345, 7.241, 17.744], [8.79, 0.62, 23.689], [5.286, 0.282, 17.521], [8.891, 2.321, 20.05], [8.624, 7.681, 19.968], [6.721, 3.493, 15.862], [10.23, 2.864, 17.735], [3.544, 8.709, 21.682], [1.853, 4.583, 19.476], [8.787, 7.305, 22.17], [2.948, 1.264, 15.41], [7.647, 8.804, 14.535], [9.08, 5.146, 19.599], [1.178, 9.88, 16.459], [4.866, 8.016, 14.781], [5.276, 2.354, 17.722], [5.183, 9.369, 12.614], [2.54, 1.904, 17.433], [2.137, 8.424, 16.805], [3.343, 7.578, 18.171], [5.426, 5.743, 16.422], [4.054, 3.496, 15.636], [5.332, 4.029, 16.646], [0.69, 0.849, 18.28]]}, "structure_after_r2SCAN": {"cell_angstrom": [10.5, 10.5, 29.0], "elements": "O O O O O Si O Si O O O O Si O Si O Si O Si O O O O Si O Si Si Si O Si O O O Si O Si Si O Si Si O O Si O O Si O Si O O O O O O O Si Si O O O O Si O O O O O O Si O O Si O Hf O O O O Hf Hf O O Hf O O Hf O O Hf O Hf O O O O O Hf O Hf O O O O O O O Hf O O O Hf Hf Hf O O Hf O Hf Hf O O O Hf Hf Hf O O O O O O Hf Hf Hf O O Hf O O O O O O Hf Y O O O O O O O Tc O O O Tc Y", "tags": "00010111010101100110000000010110111000000010110111001100010111111011110112222121121122112121222212112222122121122112121222111122211211121111121211111111111111", "positions_angstrom": [[1.98, 3.914, 8.068], [7.871, 2.614, 8.185], [5.545, 5.747, 6.69], [3.411, 7.35, 12.43], [4.013, 0.08, 6.109], [2.133, 0.002, 12.394], [3.67, 5.435, 10.473], [9.891, 4.396, 11.355], [9.98, 6.447, 5.308], [9.367, 4.055, 14.721], [4.756, 4.007, 8.457], [5.148, 1.05, 11.267], [0.583, 4.335, 8.797], [6.615, 9.529, 10.406], [4.02, 8.483, 13.432], [0.914, 9.46, 9.047], [7.845, 2.907, 6.57], [10.477, 2.98, 11.982], [1.928, 0.106, 9.606], [8.814, 4.104, 6.049], [8.344, 1.584, 5.735], [6.611, 7.559, 8.367], [1.002, 4.284, 5.654], [5.262, 9.753, 6.726], [1.362, 9.98, 6.533], [8.335, 0.04, 6.257], [10.143, 5.045, 6.148], [10.477, 1.494, 11.316], [5.351, 8.254, 6.102], [5.934, 4.294, 12.281], [0.526, 0.34, 12.38], [2.798, 0.661, 8.361], [7.659, 6.023, 14.653], [6.092, 10.317, 11.746], [2.959, 1.4, 12.766], [9.176, 7.733, 5.946], [5.084, 4.227, 6.888], [10.095, 8.07, 7.243], [2.203, 3.553, 6.48], [0.196, 9.522, 7.598], [6.27, 3.27, 6.32], [4.989, 9.603, 8.313], [4.134, 2.133, 11.876], [9.394, 0.018, 7.512], [9.037, 1.368, 10.506], [4.404, 4.071, 9.988], [2.123, 1.965, 6.175], [4.363, 6.599, 11.362], [7.168, 0.409, 12.767], [5.873, 3.943, 10.693], [6.756, 10.362, 6.597], [8.835, 9.25, 5.328], [2.703, 9.55, 13.62], [4.846, 7.676, 10.264], [10.26, 2.956, 8.97], [2.582, 0.539, 6.762], [6.294, 7.138, 6.819], [2.647, 9.971, 10.937], [7.734, 7.048, 6.138], [5.5, 5.871, 12.307], [8.56, 3.974, 10.474], [8.448, 4.956, 13.775], [7.306, 4.03, 13.034], [9.435, 5.415, 12.519], [1.154, 1.371, 10.21], [10.331, 5.324, 7.75], [3.495, 2.864, 10.578], [0.522, 4.982, 10.301], [8.783, 2.672, 9.517], [4.812, 3.233, 12.873], [3.7, 4.014, 6.071], [5.79, 8.601, 9.349], [2.162, 7.335, 15.36], [1.664, 6.95, 22.036], [5.161, 0.267, 23.563], [-0.087, 0.58, 21.737], [5.16, 3.074, 23.501], [3.974, 4.159, 18.16], [8.664, 1.7, 22.031], [6.544, 7.378, 15.56], [8.502, 0.956, 15.528], [1.661, 0.267, 23.558], [3.27, 2.33, 19.004], [0.881, 1.688, 14.988], [5.165, 8.327, 23.51], [5.164, 6.951, 22.04], [1.52, 9.312, 19.055], [1.442, 1.727, 19.857], [3.414, 9.616, 23.135], [1.727, 6.947, 20.02], [-0.085, 9.618, 23.133], [5.419, 8.838, 18.951], [3.413, 0.582, 21.743], [8.664, 5.515, 23.561], [5.159, 5.514, 23.563], [6.917, 8.359, 21.558], [9.773, 2.418, 15.656], [-0.087, 5.834, 21.741], [7.147, 5.755, 19.203], [5.144, 0.466, 15.408], [1.662, 5.514, 23.556], [3.413, 5.834, 21.741], [1.66, 3.074, 23.496], [6.913, 5.835, 21.748], [6.656, 4.064, 18.262], [3.407, 3.104, 21.546], [-0.089, 4.363, 23.126], [5.107, 2.121, 20.056], [-0.087, 8.354, 21.555], [5.16, 6.238, 19.906], [10.335, 3.472, 19.483], [3.409, 4.364, 23.127], [5.162, 1.7, 22.034], [6.936, 0.414, 18.539], [0.621, 7.242, 17.564], [6.914, 9.617, 23.139], [3.799, 0.249, 19.047], [1.662, 1.699, 22.027], [7.435, 8.891, 18.581], [1.666, 8.325, 23.505], [8.662, 3.076, 23.5], [-0.092, 3.105, 21.542], [3.238, 5.63, 19.32], [3.483, 8.867, 19.469], [-0.008, 7.965, 19.398], [9.421, 9.467, 18.561], [6.911, 3.108, 21.548], [6.913, 0.585, 21.75], [8.665, 8.326, 23.513], [6.684, 9.252, 16.68], [3.424, 9.345, 16.851], [6.911, 4.365, 23.132], [6.871, 2.287, 19.238], [7.035, -0.038, 14.712], [7.225, 6.984, 17.636], [8.668, 0.268, 23.56], [5.161, 0.019, 17.437], [8.784, 1.99, 19.913], [8.513, 7.352, 19.842], [6.613, 3.245, 15.76], [10.138, 2.603, 17.632], [3.422, 8.358, 21.553], [1.75, 4.243, 19.37], [8.664, 6.953, 22.041], [2.893, 1.173, 15.298], [7.49, 8.616, 14.4], [8.915, 4.805, 19.495], [0.959, 9.585, 16.349], [4.743, 7.89, 14.729], [5.182, 2.071, 17.614], [5.124, 9.338, 12.617], [2.43, 1.594, 17.348], [1.948, 8.202, 16.757], [3.201, 7.237, 18.059], [5.31, 5.511, 16.279], [3.935, 3.25, 15.563], [5.234, 3.803, 16.552], [0.534, 0.566, 18.165]]}, "run_times": ["melt and quench of 2 cells with the learned potential PET-MAD, 64 runs (158 atoms): 2,080 to 5,128 s each on 4 vCPUs (AMD EPYC, Intel Xeon).", "r²SCAN relaxation, 128 runs (158 atoms): 125 to 677 s each on 16 vCPUs (AMD EPYC, Intel Xeon).", "HSE06 single point, 3 runs (158 atoms): 720 to 1,061 s each on 16 vCPUs (AMD EPYC)."]}